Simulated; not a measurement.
{"defect": "a vacancy of Al", "place": "3.9 Å into the Al₀.₂₅Ga₀.₇₅N from interface 2, the N face, (000-1), of Al₀.₂₅Ga₀.₇₅N under Si₃N₄", "stack": "Si₃N₄ on the polar faces of Al₀.₂₅Ga₀.₇₅N", "series": ["the Al vacancy in a stack of Si₃N₄ on the polar faces of Al₀.₂₅Ga₀.₇₅N, by its depth at interface 2, the N face, (000-1), of Al₀.₂₅Ga₀.₇₅N under Si₃N₄"], "model": "The clean cell has 292 atoms and is 11.5 × 11.5 Å in the plane. It repeats 12 Å of Al₀.₂₅Ga₀.₇₅N and 11 Å of amorphous Si₃N₄, with no vacuum. In the plane the Al₀.₂₅Ga₀.₇₅N has r²SCAN's lattice constant of GaN (a = 3.184 Å). About a quarter of each plane's cations are Al, at random, but its band edges are an ordered alloy's. The film is one small network of about 3.0 g/cm³, which stands in for the glass. 10% of its atoms are H, which its band edges and permittivity leave out. Interface 1 has ten Ga–N and three Al–N bonds to the film. Interface 2 has seven N–Si bonds to the film, with three threefold N atoms left unbonded to it. Both faces' bonding was chosen by counting electrons, to fill every bond and to offset the crystal's polarisation. In r²SCAN the highest filled level, which lies mostly on N in the film, is 0.5 eV over the channel's valence edge. The cell has one twofold N atom, five fourfold N atoms and one fivefold Si atom. The cell has the bonds of a model of Si₃N₄ on the polar faces of GaN. That is one of 48 networks that were annealed by switching bonds under a model of springs, with 21 H atoms on chosen sorts of site. The learned potential PET-MAD relaxed the lowest, and r²SCAN chose among eight for a low energy, a clean gap, a small field in the channel and a usual density. The cell was aged until 47 anneals and pushes with PET-MAD proposed nothing that r²SCAN put 0.01 eV lower. r²SCAN then relaxed its atoms and its period. A real interface has many local structures, and this is only one.", "method": "Plane-wave PAW DFT in our DFT code, with waves that fade out about a cutoff of 510 eV and end at 561, the one k-point (¼, ¼, ¼) and 0.01 eV of Gaussian smearing. The meta-GGA r²SCAN and the screened hybrid HSE06 each relaxed all the atoms, at a fixed lattice. The learned potential PET-MAD, which knows no charge, relaxed 86 starts near this site and proposed 32 forms. Rough neutral single points, and then the relaxed states' orbitals, suggested which charges could be stable with the Fermi level between about 0.0 and 4.0 eV on HSE06's scale below. No charge past ±4 was tried, nor past ±2 in a cell that differs from the clean one only by an O atom or an added H. r²SCAN relaxed the likeliest forms, and some that were built by rule, with the charge +4, +3, +2, +1, 0, −1, −2 or −3. In each charge that it held, it also relaxed any new form among the lowest two that another learned potential found from those forms and 32 or more distortions. That search had two rounds, whose starts and forms are counted together, repeats included. The second had more and other distortions, and handed up to twice as many forms to r²SCAN. HSE06 relaxed the lowest of them and further starts, with the charge +3, +2, +1, 0, −1, −2 or −3. Each charge's lowest state was then solved again, in every functional, with a free spin and a search for lower electronic states. A charge counts only if it stays at the defect. Its periodic images are removed by this study's own solution of Komsa and Pasquarello's model, with a Gaussian charge and a fitted dipole between layers of calculated permittivity, lined up at the far atoms. As a check, HSE06 relaxed each state again in a cell of twice the area, without that search. A layer's band edges are calculated apart, in the same functional on a k-mesh, and lined up by the potential at its inner atoms. They are the bulk material's, and lack a thin layer's confinement, though a monolayer's are those of the lone sheet. A crystal's have r²SCAN's shift from spin–orbit coupling, which nothing else has, and a glass's lie in the tails of its bands. No energy has vibrations or temperature.", "known_errors": "Against 10 measured levels of dangling bonds at Si and SiC under SiO₂, HSE06 was 0.58 eV off on average (28% of the gap). That failed our check, as it did no better between like cases than predicting no change. On Si its +1/0 levels were on average 0.31 eV too low (28%), and its 0/−1 levels 0.13 eV too high (12%). On SiC those of a C adatom over a second-layer C, which may not be the measured centre, were 2.01 eV too high (62%). On the hollow site, which was tried afterwards, its +1/0 level was 0.43 eV too low (13%), and its 0/−1 level 0.92 eV too high (28%). Against 46 measured levels of main-group defects in bulk crystals, placed in the middle of such stacks' channels, HSE06 gave a value for 43, and was 0.13 eV off on average (7% of the gap). That missed our marks, but beat predicting no change between like cases. Against 24 measured levels of transition metals placed likewise, HSE06 was 0.18 eV off on average (13% of the gap). That passed our check. Against 9 measured levels in insulators, which are less surely assigned, HSE06 gave a value for 7, and was 0.54 eV off on average (8% of the insulator's calculated gap), mostly too low. That missed our marks, but beat predicting no change between like cases. Against 36 measured valence offsets at insulators, HSE06 was 0.73 eV off on average (36% of their size), mostly too low. That missed our marks, but beat predicting no change between like cases. HSE06's isotropic hyperfine couplings were a median of 22% from 9 measured ones. That missed our marks, but beat predicting no change between like cases. This stack's HSE06 barrier for holes from Al₀.₂₅Ga₀.₇₅N into amorphous Si₃N₄, at its (0001) face, is 0.83 eV (19% of the latter layer's calculated gap) under one laboratory's measurement. This stack's HSE06 barrier for electrons from Al₀.₂₅Ga₀.₇₅N into amorphous Si₃N₄, at its (0001) face, is 0.70 eV (94%) over one laboratory's measurement. At the nitride's K centre (a dangling bond on Si with three N behind it), HSE06 had the neutral's spin on that Si, as measured, at 6 of 6 sites, and the measured negative U at 2 of 6 sites (with no value at 1). The mean of its two levels was 1.22 eV too low (27% of the gap). This is no independent check. A 4×4 k-mesh moved r²SCAN's formation energies of seven defects by up to 0.03 eV (about 1%) in a stack on Si that is 12 Å wide, and a Si vacancy's by 0.18 eV (about 5%) in one of 11 Å. The search for forms had one round unless the method says two, and it can miss a lower one, above all in a glass. After one round, a harder search put some charge over 0.1 eV lower in r²SCAN in 18 of 70 random defects, by 0.55 eV on average (19% of those formation energies) and up to 1.3. After two, a third round did so in 8 of 50 others, by 0.47 eV on average (23% of those formation energies) and up to 1.0. A state with fewer than two unpaired electrons had our DFT code's light search for lower electronic states, and its standard one lowered none of 180 such states. In 139 defects, VASP's r²SCAN levels on the same structures differed by 0.02 eV on average (0.8% of the first layer's HSE06 gap).", "notes": ["In r²SCAN charge −2 lies 0.59 eV lower, by its relaxation alone, once the defect has moved to a site nearby, which isn't counted here.", "In HSE06's charge +3 and +2 a neighbouring N has moved into the vacant site and left its own, which makes another defect. So a level between such a charge and another joins two different defects.", "In HSE06's charge −3 a neighbouring Ga has moved into the vacant site and left its own, which makes another defect. So a level between such a charge and another joins two different defects.", "A cell of twice the area moves HSE06's energy of charge −3 by +0.19 eV, so the values aren't converged to better than that.", "In HSE06 the valence band of amorphous Si₃N₄ reaches into the gap of Al₀.₂₅Ga₀.₇₅N, to 0.43 eV, so a level or a Fermi level under that lies in that band."], "conventions": "Edges, levels and orbitals count from each functional's own valence edge of Al₀.₂₅Ga₀.₇₅N, where that layer comes nearest to the defect. A formation energy has the Fermi level there, and exchanges atoms with fcc Al. A solid element has its r²SCAN structure, a dense k-mesh, and no spin unless it's Cr, Mn, Fe, Co or Ni. A hybrid's energy for a metal is a doubtful zero, as the program often warned there of an unstable state, and its search lowered Co and Ni by 0.1 to 0.3 eV an atom. Atoms keep their numbers in the clean stack. The near atoms' places count from the defect's centre, with z across the layers. Each is at its periodic image nearest that, so a bond may cross the cell's edge. An IAO charge is an atom's charge in our DFT code's intrinsic atomic orbitals. A distortion includes any shift of whole layers against each other, which so small a cell can exaggerate.", "the_site_in_the_clean_stack_in_HSE06": {"atoms": [{"atom": "Al50", "bonds_angstrom": ["N 1.906", "N 1.913", "N 1.929", "N 1.932"], "bond_angles_degrees": [105.5, 105.7, 107.5, 112.2, 112.3, 113.0], "iao_charge": 1.08}], "distances_between_its_neighbours_angstrom": [3.06, 3.06, 3.11, 3.17, 3.19, 3.2]}, "band_edges_eV": {"HSE06": {"Al₀.₂₅Ga₀.₇₅N": {"valence": 0.0, "conduction": 3.72}, "amorphous Si₃N₄": {"valence": 0.43, "conduction": 4.87}}, "HISS": {"Al₀.₂₅Ga₀.₇₅N": {"valence": 0.0, "conduction": 4.6}, "amorphous Si₃N₄": {"valence": 0.39, "conduction": 5.66}}, "TASK": {"Al₀.₂₅Ga₀.₇₅N": {"valence": 0.0, "conduction": 3.68}, "amorphous Si₃N₄": {"valence": 0.5, "conduction": 5.01}}, "r²SCAN": {"Al₀.₂₅Ga₀.₇₅N": {"valence": 0.0, "conduction": 2.9}, "amorphous Si₃N₄": {"valence": 0.52, "conduction": 4.07}}, "G₀W₀ from HSE06, in the bulk crystal, on HSE06's scale, with no like correction to the defect's levels": {"known_error": "G₀W₀'s edges aren't shown to be better than the hybrids'. It has no vertex terms or vibrations, its gap of Si is 1.41 eV, or 26% over the 1.12 measured at room temperature, and a start from r²SCAN made seven crystals' gaps 6 to 15% narrower.", "Al₀.₂₅Ga₀.₇₅N": {"valence": -0.83, "conduction": 3.66}}}, "lowest held charges as the Fermi level rises through the gap of Al₀.₂₅Ga₀.₇₅N": {"HSE06": ["+3", "+1", "0", "−1", "−2", "−3"], "HISS": ["+3", "+1", "0", "−1", "−2", "−3"], "TASK": ["+3", "+1", "0", "−1", "−2", "−3"], "r²SCAN": ["+3", "+1", "0", "−1", "−2", "−3"]}, "charge_transition_levels": [{"charges": "+3/+2", "eV": {"HSE06": 1.12, "HISS": 1.44, "TASK": 0.58, "r²SCAN": 0.51}, "against Al₀.₂₅Ga₀.₇₅N": {"in the gap": ["HSE06", "HISS", "TASK", "r²SCAN"]}, "in_HSE06": {"both_charges_can_be_the_lowest": false, "mass_weighted_distortion_angstrom_root_u": 4.1, "note": "The two charges differ in their bonds, so the distortion and any relaxation energy include that rebonding, which may have a barrier.", "from the edges of Al₀.₂₅Ga₀.₇₅N, eV": {"over_valence": 1.12, "under_conduction": 2.61}, "from the edges of amorphous Si₃N₄, eV": {"over_valence": 0.69, "under_conduction": 3.76}, "at the fixed atoms of charge +3": {"vertical_level_eV": 2.18, "relaxation_energy_eV": 1.06}, "eV in a cell of twice the area": 1.11}}, {"charges": "+3/+1", "eV": {"HSE06": 1.03, "HISS": 1.16, "TASK": 0.24, "r²SCAN": 0.18}, "against Al₀.₂₅Ga₀.₇₅N": {"in the gap": ["HSE06", "HISS", "TASK", "r²SCAN"]}, "in_HSE06": {"both_charges_can_be_the_lowest": true, "mass_weighted_distortion_angstrom_root_u": 11.5, "note": "The two charges differ in their bonds, so the distortion and any relaxation energy include that rebonding, which may have a barrier.", "from the edges of Al₀.₂₅Ga₀.₇₅N, eV": {"over_valence": 1.03, "under_conduction": 2.69}, "from the edges of amorphous Si₃N₄, eV": {"over_valence": 0.6, "under_conduction": 3.84}, "eV in a cell of twice the area": 1.01}}, {"charges": "+2/+1", "eV": {"HSE06": 0.95, "HISS": 0.88, "TASK": -0.09, "r²SCAN": -0.14}, "against Al₀.₂₅Ga₀.₇₅N": {"in the gap": ["HSE06", "HISS"], "under the valence edge": ["TASK", "r²SCAN"]}, "in_HSE06": {"both_charges_can_be_the_lowest": false, "mass_weighted_distortion_angstrom_root_u": 10.9, "note": "The two charges differ in their bonds, so the distortion and any relaxation energy include that rebonding, which may have a barrier.", "from the edges of Al₀.₂₅Ga₀.₇₅N, eV": {"over_valence": 0.95, "under_conduction": 2.77}, "from the edges of amorphous Si₃N₄, eV": {"over_valence": 0.52, "under_conduction": 3.92}, "at the fixed atoms of charge +2": {"vertical_level_eV": 2.67, "relaxation_energy_eV": 1.72}, "eV in a cell of twice the area": 0.91}}, {"charges": "+1/0", "eV": {"HSE06": 1.07, "HISS": 1.42, "TASK": 0.53, "r²SCAN": 0.57}, "against Al₀.₂₅Ga₀.₇₅N": {"in the gap": ["HSE06", "HISS", "TASK", "r²SCAN"]}, "in_HSE06": {"both_charges_can_be_the_lowest": true, "mass_weighted_distortion_angstrom_root_u": 1.8, "from the edges of Al₀.₂₅Ga₀.₇₅N, eV": {"over_valence": 1.07, "under_conduction": 2.65}, "from the edges of amorphous Si₃N₄, eV": {"over_valence": 0.64, "under_conduction": 3.8}, "at the fixed atoms of charge +1": {"vertical_level_eV": 1.64, "relaxation_energy_eV": 0.57}, "at the fixed atoms of charge 0": {"vertical_level_eV": 0.54, "relaxation_energy_eV": 0.53}, "eV in a cell of twice the area": 1.07}}, {"charges": "0/−1", "eV": {"HSE06": 1.58, "HISS": 2.02, "TASK": 1.02, "r²SCAN": 1.11}, "against Al₀.₂₅Ga₀.₇₅N": {"in the gap": ["HSE06", "HISS", "TASK", "r²SCAN"]}, "in_HSE06": {"both_charges_can_be_the_lowest": true, "mass_weighted_distortion_angstrom_root_u": 1.5, "from the edges of Al₀.₂₅Ga₀.₇₅N, eV": {"over_valence": 1.58, "under_conduction": 2.14}, "from the edges of amorphous Si₃N₄, eV": {"over_valence": 1.15, "under_conduction": 3.3}, "at the fixed atoms of charge 0": {"vertical_level_eV": 2.32, "relaxation_energy_eV": 0.74}, "at the fixed atoms of charge −1": {"vertical_level_eV": 0.98, "relaxation_energy_eV": 0.6}, "eV in a cell of twice the area": 1.61}}, {"charges": "−1/−2", "eV": {"HSE06": 2.13, "HISS": 2.63, "TASK": 1.61, "r²SCAN": 1.64}, "against Al₀.₂₅Ga₀.₇₅N": {"in the gap": ["HSE06", "HISS", "TASK", "r²SCAN"]}, "in_HSE06": {"both_charges_can_be_the_lowest": true, "mass_weighted_distortion_angstrom_root_u": 1.9, "from the edges of Al₀.₂₅Ga₀.₇₅N, eV": {"over_valence": 2.13, "under_conduction": 1.59}, "from the edges of amorphous Si₃N₄, eV": {"over_valence": 1.7, "under_conduction": 2.74}, "at the fixed atoms of charge −1": {"vertical_level_eV": 2.85, "relaxation_energy_eV": 0.71}, "at the fixed atoms of charge −2": {"vertical_level_eV": 1.53, "relaxation_energy_eV": 0.6}, "eV in a cell of twice the area": 2.16}}, {"charges": "−2/−3", "eV": {"HSE06": 2.37, "HISS": 2.92, "TASK": 1.94, "r²SCAN": 1.93}, "against Al₀.₂₅Ga₀.₇₅N": {"in the gap": ["HSE06", "HISS", "TASK", "r²SCAN"]}, "in_HSE06": {"both_charges_can_be_the_lowest": true, "mass_weighted_distortion_angstrom_root_u": 20.1, "note": "The two charges differ in their bonds, so the distortion and any relaxation energy include that rebonding, which may have a barrier.", "from the edges of Al₀.₂₅Ga₀.₇₅N, eV": {"over_valence": 2.37, "under_conduction": 1.35}, "from the edges of amorphous Si₃N₄, eV": {"over_valence": 1.94, "under_conduction": 2.5}, "at the fixed atoms of charge −2": {"vertical_level_eV": 3.37}, "at the fixed atoms of charge −3": {"vertical_level_eV": 1.67}, "eV in a cell of twice the area": 2.53}}], "U = E(q+1) + E(q−1) − 2E(q), in eV, by q": {"+2": {"HSE06": -0.16, "HISS": -0.55, "TASK": -0.67, "r²SCAN": -0.65}, "+1": {"HSE06": 0.12, "HISS": 0.54, "TASK": 0.62, "r²SCAN": 0.71}, "0": {"HSE06": 0.51, "HISS": 0.6, "TASK": 0.49, "r²SCAN": 0.54}, "−1": {"HSE06": 0.56, "HISS": 0.61, "TASK": 0.59, "r²SCAN": 0.52}, "−2": {"HSE06": 0.24, "HISS": 0.29, "TASK": 0.32, "r²SCAN": 0.29}}, "charge_states": [{"charge": "+3", "formation_energy_eV": {"HSE06": 6.29, "HISS": 5.85, "r²SCAN": 8.17}, "in_HSE06": {"net_spin_moment_mu_B": 0, "atoms": [{"atom": "N33", "bonds_angstrom": {"N65": 1.262, "N36": 1.398}, "bond_angles_degrees": [118.6], "iao_charge": 0.1, "iao_charge_in_the_clean_stack": -0.92}, {"atom": "N36", "bonds_angstrom": {"N33": 1.398, "Al51": 1.987, "Ga48": 2.034, "Ga21": 2.148}, "bond_angles_degrees": [97.8, 103.0, 103.9, 109.7, 115.4, 124.8], "iao_charge": -0.56, "iao_charge_in_the_clean_stack": -0.97}, {"atom": "N65", "bonds_angstrom": {"N33": 1.262, "Al81": 1.955, "Ga78": 2.13}, "bond_angles_degrees": [111.3, 116.1, 118.1], "iao_charge": -0.4, "iao_charge_in_the_clean_stack": -0.96}, {"atom": "N38", "bonds_angstrom": {"Al53": 1.783, "Al56": 1.795, "Al23": 1.811}, "bond_angles_degrees": [111.8, 117.2, 118.7], "iao_charge": -1.15, "iao_charge_in_the_clean_stack": -1.08}, {"atom": "Ga18", "bonds_angstrom": {"N5": 1.769, "N4": 1.904, "N2": 1.932}, "bond_angles_degrees": [112.6, 120.0, 126.2], "iao_charge": 0.87, "iao_charge_in_the_clean_stack": 0.85}, {"atom": "Ga47", "bonds_angstrom": {"N31": 1.868, "N62": 1.879, "N43": 1.881}, "bond_angles_degrees": [115.4, 118.5, 118.7], "iao_charge": 0.89, "iao_charge_in_the_clean_stack": 0.85}, {"atom": "Ga49", "bonds_angstrom": {"N35": 1.855, "N32": 1.864, "N64": 1.873}, "bond_angles_degrees": [115.3, 117.2, 121.7], "iao_charge": 0.91, "iao_charge_in_the_clean_stack": 0.85}, {"atom": "Ga83", "bonds_angstrom": {"N71": 1.874, "N68": 1.882, "N98": 1.887}, "bond_angles_degrees": [115.4, 115.7, 120.4], "iao_charge": 0.91, "iao_charge_in_the_clean_stack": 0.84}], "distances_across_the_defect_angstrom": {"N33–N65": 1.26, "N33–N36": 1.4, "N36–N65": 2.29, "N33–N38": 2.94, "N36–N38": 3.37, "N65–N38": 3.38}, "new_bonds_angstrom": {"N33–N36": 1.4, "N33–N65": 1.26}, "broken_bonds_angstrom": {"Ga18–N33": 3.67, "N33–Ga47": 3.05, "N33–Ga49": 3.85, "N65–Ga83": 2.86}, "largest_move_of_a_host_atom_angstrom": {"within 5 Å": 2.02, "beyond": 0.18}, "localised_orbitals": [{"eV": 1.96, "spin": "both", "filling": 0.0, "share_on_the_near_atoms": 0.77, "largest_shares": {"N33": 0.27, "N65": 0.17, "Ga47": 0.08, "N36": 0.06}}, {"eV": 2.33, "spin": "both", "filling": 0.0, "share_on_the_near_atoms": 0.65, "largest_shares": {"Ga49": 0.15, "N33": 0.12, "Ga47": 0.12, "Ga18": 0.08}}], "included_correction_for_periodic_images_eV": 0.89, "near_atoms_angstrom": {"N33": [-0.72, 0.04, 0.31], "N65": [-0.52, 0.07, 1.55], "N36": [-1.28, 1.16, -0.31], "N38": [2.02, 0.58, -0.62], "N5": [0.07, -0.05, -2.84], "Ga21": [-1.26, 1.15, -2.46], "Al23": [1.78, 0.44, -2.41], "Al56": [2.21, 2.23, 0.06], "Al53": [3.06, -0.73, 0.01], "Ga78": [-0.51, -1.81, 2.55], "Al51": [-0.86, 3.05, 0.16], "Al81": [-1.47, 1.42, 2.6], "Ga48": [-3.23, 0.77, 0.13], "Ga18": [-0.47, -1.73, -2.9], "Ga83": [2.06, 0.61, 2.67], "Ga47": [-2.57, -2.38, 0.12], "Ga49": [1.16, -3.31, 0.14], "N35": [2.65, -2.49, -0.6], "N68": [3.08, -0.78, 1.92], "N64": [0.85, -3.04, 1.96], "N71": [2.14, 2.34, 1.96], "N43": [-3.56, -0.98, -0.63], "N62": [-2.3, -2.27, 1.98], "N4": [0.79, -3.13, -3.12], "N2": [-2.3, -2.33, -3.11], "N98": [1.79, 0.51, 4.54], "N31": [-2.66, -4.07, -0.67], "N32": [0.46, -4.89, -0.57]}}, "change of HSE06's formation energy in a cell of twice the area, eV": 0.03, "higher_forms_without_the_electronic_search": {"HSE06": [{"eV_higher": 0.03, "net_spin_moment_mu_B": 0, "new_bonds_angstrom": {"N33–N36": 1.38, "N36–N65": 1.27}, "broken_bonds_angstrom": {"Ga21–N36": 4.0, "N36–Ga48": 3.01, "N36–Al51": 3.79, "N65–Ga83": 2.85}}], "r²SCAN": [{"eV_higher": 0.03, "net_spin_moment_mu_B": 0, "new_bonds_angstrom": {"N33–N36": 1.4, "N36–N65": 1.29}, "broken_bonds_angstrom": {"Ga21–N36": 3.98, "N36–Ga48": 3.03, "N36–Al51": 3.75, "N65–Ga83": 2.76}}, {"eV_higher": 0.62, "net_spin_moment_mu_B": 0, "new_bonds_angstrom": {"N33–N38": 1.46, "N33–N65": 1.35}, "broken_bonds_angstrom": {"Ga18–N33": 3.71, "N33–Ga47": 3.76, "N33–Ga49": 3.34}}]}}, {"charge": "+2", "formation_energy_eV": {"HSE06": 7.4, "HISS": 7.29, "r²SCAN": 8.68}, "in_HSE06": {"net_spin_moment_mu_B": 1, "atoms": [{"atom": "N33", "bonds_angstrom": {"N65": 1.424, "N36": 1.446}, "bond_angles_degrees": [116.8], "iao_charge": -0.05, "iao_charge_in_the_clean_stack": -0.92}, {"atom": "N36", "bonds_angstrom": {"N33": 1.446, "Al51": 1.965, "Ga48": 1.994, "Ga21": 2.135}, "bond_angles_degrees": [100.3, 101.4, 102.3, 109.6, 114.9, 125.9], "iao_charge": -0.58, "iao_charge_in_the_clean_stack": -0.97}, {"atom": "N65", "bonds_angstrom": {"N33": 1.424, "Al81": 1.925, "Ga78": 2.039, "Ga83": 2.171}, "bond_angles_degrees": [98.8, 105.4, 106.9, 109.7, 109.7, 125.3], "iao_charge": -0.56, "iao_charge_in_the_clean_stack": -0.96}, {"atom": "N38", "bonds_angstrom": {"Al53": 1.784, "Al56": 1.797, "Al23": 1.803}, "bond_angles_degrees": [112.4, 118.2, 119.3], "iao_charge": -1.15, "iao_charge_in_the_clean_stack": -1.08}, {"atom": "Ga18", "bonds_angstrom": {"N5": 1.768, "N4": 1.905, "N2": 1.934}, "bond_angles_degrees": [112.2, 120.0, 126.2], "iao_charge": 0.86, "iao_charge_in_the_clean_stack": 0.85}, {"atom": "Ga47", "bonds_angstrom": {"N62": 1.875, "N43": 1.883, "N31": 1.886}, "bond_angles_degrees": [115.7, 116.9, 117.5], "iao_charge": 0.88, "iao_charge_in_the_clean_stack": 0.85}, {"atom": "Ga49", "bonds_angstrom": {"N35": 1.861, "N32": 1.869, "N64": 1.869}, "bond_angles_degrees": [115.2, 118.5, 120.3], "iao_charge": 0.91, "iao_charge_in_the_clean_stack": 0.85}], "distances_across_the_defect_angstrom": {"N33–N65": 1.42, "N33–N36": 1.45, "N36–N65": 2.44, "N33–N38": 2.93, "N65–N38": 3.36, "N36–N38": 3.37}, "new_bonds_angstrom": {"N33–N36": 1.45, "N33–N65": 1.42}, "broken_bonds_angstrom": {"Ga18–N33": 3.67, "N33–Ga47": 3.01, "N33–Ga49": 3.74}, "largest_move_of_a_host_atom_angstrom": {"within 5 Å": 1.98, "beyond": 0.09}, "hirshfeld_spins": {"N33": 0.59, "N65": 0.09, "N36": 0.09}, "hyperfine_couplings_MHz": [{"atom": "Ga83", "isotope": "Ga-69", "isotropic": 179.0, "principal_values": [164.6, 164.8, 207.5]}, {"atom": "Ga48", "isotope": "Ga-69", "isotropic": 154.5, "principal_values": [143.0, 144.9, 175.6]}, {"atom": "N33", "isotope": "N-14", "isotropic": 53.2, "principal_values": [14.7, 14.8, 130.0]}, {"atom": "N36", "isotope": "N-14", "isotropic": 0.5, "principal_values": [-4.2, -3.6, 9.1]}], "localised_orbitals": [{"eV": -0.15, "spin": "up", "filling": 1.0, "share_on_the_near_atoms": 0.42, "largest_shares": {"N38": 0.18, "N33": 0.07, "N289": 0.05, "N65": 0.05}}, {"eV": 0.02, "spin": "down", "filling": 1.0, "share_on_the_near_atoms": 0.43, "largest_shares": {"N38": 0.32, "N253": 0.07, "N243": 0.06}}, {"eV": 0.22, "spin": "up", "filling": 1.0, "share_on_the_near_atoms": 0.73, "largest_shares": {"N38": 0.23, "N33": 0.23, "N65": 0.07, "N36": 0.07}}, {"eV": 2.49, "spin": "down", "filling": 0.0, "share_on_the_near_atoms": 0.63, "largest_shares": {"Ga47": 0.2, "Ga49": 0.15, "Ga18": 0.1, "N33": 0.09}}, {"eV": 2.5, "spin": "up", "filling": 0.0, "share_on_the_near_atoms": 0.61, "largest_shares": {"Ga47": 0.19, "Ga49": 0.17, "Ga18": 0.11, "N33": 0.06}}, {"eV": 3.01, "spin": "down", "filling": 0.0, "share_on_the_near_atoms": 0.82, "largest_shares": {"N33": 0.45, "N65": 0.07, "N36": 0.07}}], "included_correction_for_periodic_images_eV": 0.39, "near_atoms_angstrom": {"N33": [-0.62, -0.01, 0.36], "N36": [-1.24, 1.14, -0.25], "N65": [-0.26, 0.1, 1.74], "N38": [2.07, 0.6, -0.63], "N5": [0.09, -0.04, -2.84], "Ga21": [-1.24, 1.14, -2.38], "Al23": [1.8, 0.45, -2.41], "Ga83": [1.73, 0.54, 2.49], "Al51": [-0.84, 3.02, 0.17], "Ga78": [-0.51, -1.74, 2.57], "Al53": [3.07, -0.72, 0.02], "Al56": [2.23, 2.25, 0.06], "Ga48": [-3.16, 0.77, 0.15], "Al81": [-1.43, 1.36, 2.61], "Ga18": [-0.46, -1.72, -2.88], "Ga47": [-2.51, -2.34, 0.14], "Ga49": [1.15, -3.29, 0.15], "N35": [2.66, -2.5, -0.61], "N64": [0.83, -3.04, 1.97], "N43": [-3.55, -0.97, -0.63], "N62": [-2.3, -2.26, 2.0], "N4": [0.8, -3.13, -3.12], "N2": [-2.28, -2.32, -3.11], "N31": [-2.63, -4.05, -0.66], "N32": [0.47, -4.88, -0.56]}}, "change of HSE06's formation energy in a cell of twice the area, eV": 0.03, "higher_forms_without_the_electronic_search": {"HSE06": [{"eV_higher": 0.25, "net_spin_moment_mu_B": 1, "new_bonds_angstrom": {"Ga18–Ga47": 2.8, "Ga18–Ga49": 2.84, "N33–N36": 1.41, "N33–N65": 1.27}, "broken_bonds_angstrom": {"Ga18–N33": 3.3, "N33–Ga47": 3.01, "N33–Ga49": 3.58, "N65–Ga83": 2.73}}], "r²SCAN": [{"eV_higher": 0.04, "net_spin_moment_mu_B": 1, "new_bonds_angstrom": {"N33–N36": 1.46, "N36–N65": 1.44}, "broken_bonds_angstrom": {"Ga21–N36": 3.96, "N36–Ga48": 2.95, "N36–Al51": 3.65}}]}}, {"charge": "+1", "formation_energy_eV": {"HSE06": 8.36, "HISS": 8.17, "r²SCAN": 8.54}, "in_HSE06": {"net_spin_moment_mu_B": 4, "atoms": [{"atom": "N33", "bonds_angstrom": {"Ga18": 1.9, "Ga47": 1.912, "Ga49": 1.924}, "bond_angles_degrees": [113.6, 114.5, 120.6], "iao_charge": -0.61, "iao_charge_in_the_clean_stack": -0.92}, {"atom": "N36", "bonds_angstrom": {"Al51": 1.883, "Ga48": 1.921, "Ga21": 1.934}, "bond_angles_degrees": [116.6, 117.0, 117.1], "iao_charge": -0.68, "iao_charge_in_the_clean_stack": -0.97}, {"atom": "N65", "bonds_angstrom": {"Al81": 1.894, "Ga83": 1.943, "Ga78": 1.945}, "bond_angles_degrees": [114.4, 116.5, 117.4], "iao_charge": -0.64, "iao_charge_in_the_clean_stack": -0.96}, {"atom": "N38", "bonds_angstrom": {"Al23": 1.858, "Al53": 1.868, "Al56": 1.875}, "bond_angles_degrees": [114.7, 118.0, 118.6], "iao_charge": -0.85, "iao_charge_in_the_clean_stack": -1.08}], "distances_across_the_defect_angstrom": {"N33–N65": 3.55, "N36–N65": 3.59, "N65–N38": 3.64, "N36–N38": 3.72, "N33–N36": 3.72, "N33–N38": 3.72}, "largest_move_of_a_host_atom_angstrom": {"within 5 Å": 0.35, "beyond": 0.12}, "hirshfeld_spins": {"N65": 0.74, "N33": 0.72, "N36": 0.7, "N38": 0.57}, "hyperfine_couplings_MHz": [{"atom": "N33", "isotope": "N-14", "isotropic": 8.7, "principal_values": [-0.9, -0.3, 27.2]}, {"atom": "N65", "isotope": "N-14", "isotropic": 8.0, "principal_values": [-1.6, -1.5, 27.1]}, {"atom": "N36", "isotope": "N-14", "isotropic": 8.1, "principal_values": [-1.3, -0.7, 26.1]}, {"atom": "N38", "isotope": "N-14", "isotropic": 7.0, "principal_values": [-0.7, -0.4, 22.0]}], "localised_orbitals": [{"eV": -0.1, "spin": "down", "filling": 1.0, "share_on_the_near_atoms": 0.56, "largest_shares": {"N5": 0.2, "N38": 0.14, "N36": 0.07, "N33": 0.06}}, {"eV": 1.44, "spin": "down", "filling": 0.0, "share_on_the_near_atoms": 0.85, "largest_shares": {"N5": 0.29, "N65": 0.26, "N33": 0.08, "N36": 0.07}}, {"eV": 1.58, "spin": "down", "filling": 0.0, "share_on_the_near_atoms": 0.84, "largest_shares": {"N38": 0.45, "N33": 0.12, "N36": 0.11}}, {"eV": 1.89, "spin": "down", "filling": 0.0, "share_on_the_near_atoms": 0.83, "largest_shares": {"N36": 0.37, "N33": 0.34}}], "included_correction_for_periodic_images_eV": 0.1, "near_atoms_angstrom": {"N65": [-0.05, 0.01, 2.23], "N33": [-0.54, -2.08, -0.6], "N38": [2.06, 0.59, -0.68], "N36": [-1.54, 1.5, -0.67], "N5": [0.05, 0.0, -2.78], "Ga18": [-0.48, -1.78, -2.48], "Al23": [1.81, 0.48, -2.52], "Al56": [2.18, 2.29, 0.09], "Ga21": [-1.31, 1.28, -2.58], "Al53": [3.07, -0.8, 0.05], "Ga83": [1.79, 0.5, 2.61], "Al51": [-0.89, 3.09, 0.09], "Al81": [-1.38, 1.31, 2.6], "Ga48": [-3.14, 0.76, 0.09], "Ga49": [0.92, -3.12, 0.09], "Ga78": [-0.49, -1.85, 2.64], "Ga47": [-2.32, -2.32, 0.08]}}, "change of HSE06's formation energy in a cell of twice the area, eV": -0.01, "higher_forms_without_the_electronic_search": {"r²SCAN": [{"eV_higher": 0.69, "net_spin_moment_mu_B": 0, "new_bonds_angstrom": {"Ga18–Ga47": 2.8, "N33–N36": 1.4, "N33–N65": 1.35}, "broken_bonds_angstrom": {"Ga18–N33": 3.33, "N33–Ga47": 3.1, "N33–Ga49": 3.49}}, {"eV_higher": 1.22, "net_spin_moment_mu_B": 0, "new_bonds_angstrom": {"N33–N36": 1.38, "N36–N65": 1.37}, "broken_bonds_angstrom": {"Ga21–N36": 3.39, "N36–Ga48": 3.02, "N36–Al51": 3.53}}]}}, {"charge": "0", "formation_energy_eV": {"HSE06": 9.43, "HISS": 9.59, "r²SCAN": 9.11}, "in_HSE06": {"net_spin_moment_mu_B": 3, "atoms": [{"atom": "N33", "bonds_angstrom": {"Ga47": 1.906, "Ga18": 1.909, "Ga49": 1.918}, "bond_angles_degrees": [115.1, 115.7, 120.4], "iao_charge": -0.6, "iao_charge_in_the_clean_stack": -0.92}, {"atom": "N36", "bonds_angstrom": {"Al51": 1.879, "Ga48": 1.914, "Ga21": 1.948}, "bond_angles_degrees": [116.7, 118.2, 118.2], "iao_charge": -0.66, "iao_charge_in_the_clean_stack": -0.97}, {"atom": "N65", "bonds_angstrom": {"Al81": 1.83, "Ga83": 1.882, "Ga78": 1.883}, "bond_angles_degrees": [111.0, 113.1, 113.9], "iao_charge": -0.95, "iao_charge_in_the_clean_stack": -0.96}, {"atom": "N38", "bonds_angstrom": {"Al53": 1.874, "Al56": 1.883, "Al23": 1.885}, "bond_angles_degrees": [116.2, 119.0, 119.3], "iao_charge": -0.78, "iao_charge_in_the_clean_stack": -1.08}], "distances_across_the_defect_angstrom": {"N33–N65": 3.45, "N36–N65": 3.48, "N65–N38": 3.56, "N33–N36": 3.76, "N36–N38": 3.79, "N33–N38": 3.79}, "largest_move_of_a_host_atom_angstrom": {"within 5 Å": 0.37, "beyond": 0.12}, "hirshfeld_spins": {"N33": 0.74, "N36": 0.73, "N38": 0.68, "N5": 0.15}, "hyperfine_couplings_MHz": [{"atom": "N33", "isotope": "N-14", "isotropic": 11.7, "principal_values": [-1.3, -1.2, 37.5]}, {"atom": "N36", "isotope": "N-14", "isotropic": 10.7, "principal_values": [-2.1, -2.0, 36.1]}, {"atom": "N38", "isotope": "N-14", "isotropic": 8.7, "principal_values": [-3.4, -3.3, 32.8]}, {"atom": "N65", "isotope": "N-14", "isotropic": 5.5, "principal_values": [3.5, 3.6, 9.4]}], "localised_orbitals": [{"eV": 0.03, "spin": "down", "filling": 1.0, "share_on_the_near_atoms": 0.52, "largest_shares": {"N5": 0.25, "N38": 0.06, "N65": 0.06, "N33": 0.04}}, {"eV": 0.3, "spin": "up", "filling": 1.0, "share_on_the_near_atoms": 0.35, "largest_shares": {"N65": 0.3, "N272": 0.1, "N278": 0.09}}, {"eV": 0.66, "spin": "down", "filling": 1.0, "share_on_the_near_atoms": 0.77, "largest_shares": {"N65": 0.47, "N5": 0.15}}, {"eV": 2.04, "spin": "down", "filling": 0.0, "share_on_the_near_atoms": 0.85, "largest_shares": {"N38": 0.51, "N5": 0.11}}, {"eV": 2.23, "spin": "down", "filling": 0.0, "share_on_the_near_atoms": 0.83, "largest_shares": {"N33": 0.31, "N36": 0.26, "N38": 0.12}}, {"eV": 2.4, "spin": "down", "filling": 0.0, "share_on_the_near_atoms": 0.83, "largest_shares": {"N36": 0.37, "N33": 0.34}}], "included_correction_for_periodic_images_eV": 0.0, "near_atoms_angstrom": {"N65": [-0.06, 0.01, 2.07], "N33": [-0.55, -2.1, -0.61], "N36": [-1.56, 1.52, -0.68], "N38": [2.11, 0.6, -0.69], "N5": [0.07, 0.0, -2.86], "Ga18": [-0.46, -1.74, -2.48], "Ga83": [1.69, 0.48, 2.58], "Al23": [1.77, 0.47, -2.54], "Ga21": [-1.27, 1.25, -2.59], "Al81": [-1.31, 1.25, 2.58], "Ga78": [-0.47, -1.75, 2.6], "Al56": [2.18, 2.3, 0.11], "Al53": [3.08, -0.81, 0.07], "Al51": [-0.89, 3.08, 0.11], "Ga48": [-3.13, 0.76, 0.1], "Ga49": [0.91, -3.12, 0.11], "Ga47": [-2.31, -2.32, 0.09]}}, "change of HSE06's formation energy in a cell of twice the area, eV": -0.01, "higher_forms_without_the_electronic_search": {"HSE06": [{"eV_higher": 0.04, "net_spin_moment_mu_B": 1}], "r²SCAN": [{"eV_higher": 0.06, "net_spin_moment_mu_B": 1}, {"eV_higher": 1.3, "net_spin_moment_mu_B": 1, "new_bonds_angstrom": {"Ga18–Ga47": 2.79, "Ga18–Ga49": 2.82, "N33–N36": 1.46, "N33–N65": 1.47}, "broken_bonds_angstrom": {"Ga18–N33": 3.25, "N33–Ga47": 2.9, "N33–Ga49": 3.42}}]}}, {"charge": "−1", "formation_energy_eV": {"HSE06": 11.0, "HISS": 11.61, "r²SCAN": 10.23}, "in_HSE06": {"net_spin_moment_mu_B": 2, "atoms": [{"atom": "N33", "bonds_angstrom": {"Ga47": 1.903, "Ga18": 1.914, "Ga49": 1.918}, "bond_angles_degrees": [115.4, 116.1, 120.4], "iao_charge": -0.59, "iao_charge_in_the_clean_stack": -0.92}, {"atom": "N36", "bonds_angstrom": {"Al51": 1.88, "Ga48": 1.914, "Ga21": 1.958}, "bond_angles_degrees": [116.7, 118.3, 118.6], "iao_charge": -0.65, "iao_charge_in_the_clean_stack": -0.97}, {"atom": "N65", "bonds_angstrom": {"Al81": 1.813, "Ga78": 1.865, "Ga83": 1.874}, "bond_angles_degrees": [112.0, 114.2, 115.8], "iao_charge": -0.97, "iao_charge_in_the_clean_stack": -0.96}, {"atom": "N38", "bonds_angstrom": {"Al53": 1.792, "Al56": 1.798, "Al23": 1.802}, "bond_angles_degrees": [115.3, 118.2, 118.4], "iao_charge": -1.15, "iao_charge_in_the_clean_stack": -1.08}], "distances_across_the_defect_angstrom": {"N33–N65": 3.49, "N36–N65": 3.52, "N65–N38": 3.54, "N36–N38": 3.73, "N33–N38": 3.73, "N33–N36": 3.76}, "largest_move_of_a_host_atom_angstrom": {"within 5 Å": 0.37, "beyond": 0.08}, "hirshfeld_spins": {"N33": 0.74, "N36": 0.73}, "hyperfine_couplings_MHz": [{"atom": "N33", "isotope": "N-14", "isotropic": 18.0, "principal_values": [-1.6, -1.5, 57.0]}, {"atom": "N36", "isotope": "N-14", "isotropic": 16.3, "principal_values": [-3.1, -2.9, 54.9]}, {"atom": "N65", "isotope": "N-14", "isotropic": 4.5, "principal_values": [2.7, 3.0, 7.7]}, {"atom": "N37", "isotope": "N-14", "isotropic": 3.1, "principal_values": [1.9, 2.0, 5.5]}], "localised_orbitals": [{"eV": 0.78, "spin": "up", "filling": 1.0, "share_on_the_near_atoms": 0.72, "largest_shares": {"N65": 0.43, "N5": 0.12}}, {"eV": 0.98, "spin": "down", "filling": 1.0, "share_on_the_near_atoms": 0.8, "largest_shares": {"N65": 0.34, "N5": 0.27, "N38": 0.06}}, {"eV": 1.15, "spin": "up", "filling": 1.0, "share_on_the_near_atoms": 0.82, "largest_shares": {"N38": 0.47, "N65": 0.15, "N5": 0.11}}, {"eV": 1.25, "spin": "down", "filling": 1.0, "share_on_the_near_atoms": 0.82, "largest_shares": {"N38": 0.44, "N65": 0.2, "N5": 0.09}}, {"eV": 2.61, "spin": "down", "filling": 0.0, "share_on_the_near_atoms": 0.84, "largest_shares": {"N33": 0.36, "N36": 0.28}}, {"eV": 2.82, "spin": "down", "filling": 0.0, "share_on_the_near_atoms": 0.83, "largest_shares": {"N36": 0.4, "N33": 0.32}}], "included_correction_for_periodic_images_eV": 0.11, "near_atoms_angstrom": {"N65": [-0.07, 0.0, 2.12], "N38": [2.06, 0.58, -0.65], "N33": [-0.54, -2.1, -0.62], "N36": [-1.55, 1.51, -0.7], "N5": [0.07, -0.01, -2.97], "Al23": [1.74, 0.46, -2.42], "Ga18": [-0.45, -1.71, -2.49], "Ga83": [1.69, 0.47, 2.55], "Al56": [2.19, 2.22, 0.08], "Al53": [3.05, -0.74, 0.04], "Ga21": [-1.25, 1.24, -2.61], "Al81": [-1.31, 1.25, 2.59], "Ga78": [-0.46, -1.75, 2.6], "Al51": [-0.87, 3.07, 0.1], "Ga48": [-3.12, 0.76, 0.1], "Ga49": [0.93, -3.1, 0.1], "Ga47": [-2.29, -2.32, 0.08]}}, "change of HSE06's formation energy in a cell of twice the area, eV": 0.02, "higher_forms_without_the_electronic_search": {"r²SCAN": [{"eV_higher": 0.64, "net_spin_moment_mu_B": 0}]}}, {"charge": "−2", "formation_energy_eV": {"HSE06": 13.14, "HISS": 14.23, "r²SCAN": 11.86}, "in_HSE06": {"net_spin_moment_mu_B": 1, "atoms": [{"atom": "N33", "bonds_angstrom": {"Ga47": 1.831, "Ga18": 1.84, "Ga49": 1.845}, "bond_angles_degrees": [113.1, 113.5, 117.6], "iao_charge": -0.94, "iao_charge_in_the_clean_stack": -0.92}, {"atom": "N36", "bonds_angstrom": {"Al51": 1.881, "Ga48": 1.913, "Ga21": 1.961}, "bond_angles_degrees": [116.8, 118.6, 118.7], "iao_charge": -0.65, "iao_charge_in_the_clean_stack": -0.97}, {"atom": "N65", "bonds_angstrom": {"Al81": 1.796, "Ga83": 1.855, "Ga78": 1.857}, "bond_angles_degrees": [113.7, 116.8, 117.4], "iao_charge": -0.98, "iao_charge_in_the_clean_stack": -0.96}, {"atom": "N38", "bonds_angstrom": {"Al53": 1.791, "Al56": 1.793, "Al23": 1.803}, "bond_angles_degrees": [115.5, 118.8, 118.9], "iao_charge": -1.15, "iao_charge_in_the_clean_stack": -1.08}], "distances_across_the_defect_angstrom": {"N33–N65": 3.44, "N36–N65": 3.58, "N65–N38": 3.62, "N33–N36": 3.65, "N33–N38": 3.65, "N36–N38": 3.74}, "largest_move_of_a_host_atom_angstrom": {"within 5 Å": 0.36, "beyond": 0.08}, "hirshfeld_spins": {"N36": 0.74}, "hyperfine_couplings_MHz": [{"atom": "N36", "isotope": "N-14", "isotropic": 33.4, "principal_values": [-5.6, -5.2, 111.1]}, {"atom": "Ga48", "isotope": "Ga-69", "isotropic": -107.7, "principal_values": [-110.1, -108.3, -104.7]}, {"atom": "Al51", "isotope": "Al-27", "isotropic": -31.7, "principal_values": [-33.5, -32.5, -29.0]}, {"atom": "N37", "isotope": "N-14", "isotropic": 6.3, "principal_values": [3.8, 3.9, 11.1]}], "localised_orbitals": [{"eV": 1.57, "spin": "up", "filling": 1.0, "share_on_the_near_atoms": 0.82, "largest_shares": {"N38": 0.46, "N33": 0.12, "N5": 0.1}}, {"eV": 1.6, "spin": "down", "filling": 1.0, "share_on_the_near_atoms": 0.83, "largest_shares": {"N38": 0.46, "N33": 0.13, "N5": 0.12}}, {"eV": 1.7, "spin": "up", "filling": 1.0, "share_on_the_near_atoms": 0.8, "largest_shares": {"N33": 0.42, "N65": 0.2}}, {"eV": 1.76, "spin": "down", "filling": 1.0, "share_on_the_near_atoms": 0.8, "largest_shares": {"N33": 0.4, "N65": 0.21, "N5": 0.07}}, {"eV": 3.14, "spin": "down", "filling": 0.0, "share_on_the_near_atoms": 0.83, "largest_shares": {"N36": 0.68}}], "included_correction_for_periodic_images_eV": 0.45, "near_atoms_angstrom": {"N33": [-0.51, -1.99, -0.56], "N65": [-0.06, 0.02, 2.2], "N38": [2.08, 0.58, -0.66], "N36": [-1.55, 1.51, -0.7], "Ga18": [-0.43, -1.7, -2.38], "Al23": [1.73, 0.46, -2.43], "N5": [0.08, -0.02, -3.02], "Ga83": [1.71, 0.48, 2.55], "Al56": [2.2, 2.21, 0.08], "Ga21": [-1.22, 1.22, -2.62], "Al53": [3.04, -0.75, 0.03], "Ga78": [-0.46, -1.75, 2.56], "Al81": [-1.3, 1.25, 2.6], "Ga49": [0.86, -3.06, 0.06], "Al51": [-0.86, 3.07, 0.1], "Ga48": [-3.11, 0.74, 0.09], "Ga47": [-2.2, -2.33, 0.04]}}, "change of HSE06's formation energy in a cell of twice the area, eV": 0.04, "higher_forms_without_the_electronic_search": {"r²SCAN": [{"eV_higher": 0.04, "net_spin_moment_mu_B": 1}, {"eV_higher": 0.09, "net_spin_moment_mu_B": 1}]}}, {"charge": "−3", "formation_energy_eV": {"HSE06": 15.51, "HISS": 17.15, "r²SCAN": 13.79}, "in_HSE06": {"net_spin_moment_mu_B": 0, "atoms": [{"atom": "N33", "bonds_angstrom": {"Ga47": 1.863, "Ga18": 1.867, "Ga49": 1.87, "Ga78": 2.24}, "bond_angles_degrees": [89.2, 89.6, 109.8, 118.3, 118.6, 119.6], "iao_charge": -0.91, "iao_charge_in_the_clean_stack": -0.92}, {"atom": "N36", "bonds_angstrom": {"Al51": 1.86, "Ga48": 1.895, "Ga18": 2.006, "Ga21": 2.019}, "bond_angles_degrees": [83.7, 111.5, 112.5, 113.6, 113.9, 118.9], "iao_charge": -0.95, "iao_charge_in_the_clean_stack": -0.97}, {"atom": "N65", "bonds_angstrom": {"Al81": 1.799, "Ga83": 1.849, "Ga78": 1.873}, "bond_angles_degrees": [114.7, 117.9, 118.5], "iao_charge": -0.99, "iao_charge_in_the_clean_stack": -0.96}, {"atom": "N38", "bonds_angstrom": {"Al53": 1.848, "Al56": 1.859, "Al23": 1.92, "Ga18": 2.042}, "bond_angles_degrees": [82.8, 112.6, 112.7, 113.6, 115.4, 115.5], "iao_charge": -1.06, "iao_charge_in_the_clean_stack": -1.08}, {"atom": "N2", "bonds_angstrom": {"Si192": 1.653, "Al16": 1.839, "Ga28": 1.849}, "bond_angles_degrees": [107.4, 109.6, 125.1], "iao_charge": -1.05, "iao_charge_in_the_clean_stack": -0.96}, {"atom": "Ga18", "bonds_angstrom": {"N33": 1.867, "N5": 1.971, "N36": 2.006, "N38": 2.042}, "bond_angles_degrees": [88.7, 90.7, 115.2, 117.0, 118.6, 118.7], "iao_charge": 0.89, "iao_charge_in_the_clean_stack": 0.85}, {"atom": "N4", "bonds_angstrom": {"Si188": 1.663, "Ga17": 1.878, "Ga20": 1.887}, "bond_angles_degrees": [105.7, 113.9, 117.1], "iao_charge": -0.99, "iao_charge_in_the_clean_stack": -0.91}], "distances_across_the_defect_angstrom": {"N33–N65": 2.91, "N36–N65": 3.33, "N33–N36": 3.33, "N33–N38": 3.36, "N65–N38": 3.4, "N36–N38": 3.42}, "new_bonds_angstrom": {"Ga18–N36": 2.01, "Ga18–N38": 2.04, "N33–Ga78": 2.24}, "broken_bonds_angstrom": {"N2–Ga18": 4.09, "N4–Ga18": 4.01}, "largest_move_of_a_host_atom_angstrom": {"within 5 Å": 2.44, "beyond": 0.13}, "localised_orbitals": [{"eV": 1.5, "spin": "both", "filling": 1.0, "share_on_the_near_atoms": 0.55, "largest_shares": {"N65": 0.2, "N5": 0.18, "N1": 0.17, "N33": 0.05}}, {"eV": 1.76, "spin": "both", "filling": 1.0, "share_on_the_near_atoms": 0.78, "largest_shares": {"N33": 0.32, "N65": 0.3}}], "included_correction_for_periodic_images_eV": 0.88, "near_atoms_angstrom": {"Ga18": [-0.01, -0.11, -0.7], "N33": [-0.44, -1.8, -0.03], "N36": [-1.39, 1.34, -0.61], "N38": [1.93, 0.52, -0.6], "N65": [-0.02, 0.09, 2.16], "N5": [0.08, 0.07, -2.66], "Ga78": [-0.45, -1.73, 2.21], "Al56": [2.18, 2.22, 0.09], "Al23": [1.79, 0.48, -2.52], "Al51": [-0.9, 3.0, 0.08], "Ga48": [-3.06, 0.78, 0.08], "Ga83": [1.73, 0.49, 2.59], "Al53": [3.07, -0.78, 0.06], "Al81": [-1.3, 1.27, 2.59], "Ga21": [-1.27, 1.27, -2.62], "Ga47": [-2.23, -2.31, 0.0], "Ga49": [0.9, -3.1, 0.04], "Ga28": [-3.53, -0.98, -2.53], "Ga20": [2.63, -2.65, -2.53], "N4": [0.91, -3.21, -3.07], "N2": [-2.44, -2.36, -3.1], "Ga17": [0.33, -4.9, -2.47], "Al16": [-2.61, -4.12, -2.57], "Si188": [0.69, -3.22, -4.72], "Si192": [-2.36, -2.28, -4.74]}}, "change of HSE06's formation energy in a cell of twice the area, eV": 0.19, "higher_forms_without_the_electronic_search": {"HSE06": [{"eV_higher": 0.2, "net_spin_moment_mu_B": 0}], "r²SCAN": [{"eV_higher": 0.15, "net_spin_moment_mu_B": 0}]}}], "charges_tried_and_not_held": {"r²SCAN": {"+4": "a hole lay in the stack's own filled states, wholly or in part"}}, "agreement_of_the_functionals": {"formation_energies_of_one_sign": "7 of 7"}, "run_times": ["r²SCAN relaxation in our DFT code, 49 runs (291 to 292 atoms): 58 to 1,939 s each on 16 vCPUs (AMD EPYC, AMD EPYC 9755, Intel Xeon, Intel Xeon 6975P-C).", "search of the defect's forms with the learned potential PET-MAD, 2 runs (291 atoms): 432 to 461 s each on 16 vCPUs (AMD EPYC, Intel Xeon).", "r²SCAN single point with a search for lower states in our DFT code, 8 runs (291 to 292 atoms): 137 to 1,051 s each on 16 vCPUs (AMD EPYC, Intel Xeon).", "r²SCAN rough single points on the proposed forms in our DFT code, 8 runs (291 atoms): 137 to 371 s each on 16 vCPUs (AMD EPYC, AMD EPYC 9755, Intel Xeon, Intel Xeon 6975P-C).", "relaxations with a learned potential, and not DFT, 14 runs (291 atoms): 7 to 22 s each on one shared H100.", "r²SCAN single point with a search for lower states in our DFT code (291 atoms): 12 s on one H100.", "HSE06 relaxation in our DFT code, 5 runs (291 to 292 atoms): 342 to 524 s each on 16 vCPUs (AMD EPYC, Intel Xeon).", "HSE06 single point with a search for lower states in our DFT code (292 atoms): 37 s on one H200.", "HSE06 relaxation in our DFT code, 8 runs (291 atoms): 441 to 1,343 s each on 32 vCPUs (AMD EPYC, Intel Xeon).", "HSE06 single point with a search for lower states in our DFT code, 17 runs (291 atoms): 583 to 8,227 s each on 32 vCPUs (AMD EPYC, Intel Xeon).", "HISS single point with a search for lower states in our DFT code, 7 runs (291 atoms): 636 to 6,078 s each on 32 vCPUs (AMD EPYC, Intel Xeon).", "HISS single point with a search for lower states in our DFT code (292 atoms): 59 s on one H200.", "TASK single point with a search for lower states in our DFT code, 8 runs (291 to 292 atoms): 134 to 1,778 s each on 16 vCPUs (AMD EPYC, Intel Xeon).", "HSE06 relaxation in our DFT code (584 atoms): 32 s on one H200.", "HSE06 relaxation in our DFT code, 7 runs (583 atoms): 47 to 93 s each on one H100."]}